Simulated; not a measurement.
{"property": "hyperfine couplings of a paramagnetic defect, as ESR and ENDOR would see them", "host": "diamond", "formula": "C", "defect": "a vacancy of C next to an interstitial H", "symbol": "v_C–H_i", "charge": -2, "spin_S": "1/2", "method": "Every coupling is calculated by DFT, and not measured, in the plane-wave PAW program VASP 6.6.1 (a patched build), with the tensors as in Szász, Hornos, Marsman and Gali (Phys. Rev. B 88, 075202). Each is under its method's name: the screened hybrid HSE06; DD-PBE0, an unscreened hybrid with a share of 1/ε∞ = 0.173 of exact exchange (with ε∞ from r²SCAN in our DFT code); the meta-GGA r²SCAN; or the GGA PBEsol. With less exact exchange a trapped carrier tends to spread further. The cell has 216 sites, on r²SCAN's lattice from our DFT code, with the Γ point alone, a cutoff of 400 eV and the PAW files C and H. The starting structure and the spin came from an earlier search over sites, shapes and spins, in r²SCAN and HSE06 in our DFT code. HSE06 relaxed it at that spin, aiming at forces under 0.05 eV/Å. Each method was then made self-consistent at that one structure and spin, from HSE06's orbitals. The contact term includes VASP's perturbative term for the core's polarisation at C, which VASP finds with a GGA's potential in every method. The calculation is scalar-relativistic, with no spin–orbit coupling, and so has no g shift and no orbital term. It has no vibrations either. Nuclear spins, moments and abundances are from EasySpin's table, after Stone (IAEA INDC(NDS)-0658 and 0650).", "lab_check": "For nuclei other than transition-metal guests' own, the method passed its check against 73 measured couplings of 45 centres: HSE06's median error in a coupling's size was 7%, with 65 within 30%. DD-PBE0's was 7%, r²SCAN's 10% and PBEsol's 19%. HSE06's median error in 16 measured quadrupole couplings' sizes was 8%, and 58 of 71 centres had the point group of their source's model. Signs weren't checked, and many of the measured values were read from abstracts or from others' tables. Another 8 measured centres have no finished calculation.", "known_error": "In tests in HSE06 on a few centres, the largest coupling of the atom with the most spin changed by up to 7% in a cell twice as large (5 centres, in SiC, AlN, Si₃N₄ and HfO₂), by up to 3% with a higher cutoff and finer grids (9 centres), and by under 1% when relaxed further (10). In the first two of those tests, weaker couplings changed by up to 11% and 6%. All of those were at the Γ point. For five more centres in smaller cells of InGaZnO₄, In₂O₃ and ZnO, three of them at a mean-value point, the higher cutoff and finer grids changed none by over 4%. In narrower gaps the spin reaches further, and the errors are larger: for Se⁺ in Si, in PBEsol, 512 sites on a mesh changed the nearest Si's coupling by about 20%, and a weaker one by over a factor of two. Each PAW file was tested on a few small radicals or free ions, against all-electron X2C in PySCF in the same functional, with the coupling's operator by our own code. Each isotope below has VASP's error in a for the worst test with s-like spin, and for the worst with pure p or d spin, whose a comes from polarisation alone, where there was such a test. Those errors are percentages of the all-electron HSE06 value, and a positive one lies on the side away from zero. With p or d spin, much of r²SCAN's and PBEsol's difference from HSE06 in a is this error in the core's treatment, so b and the atoms' spins compare the functionals more fairly. The field gradients weren't tested in that way. Quadrupole couplings of B, Zn, Ga, Ge and In may be somewhat off. Searching 61 defects again, with three times the random moves, found a lower state at 7 of their 183 stable charges (4%).", "definitions": "Couplings are for H = S·A·I, with the state's whole spin S, and include the sign of the isotope's magnetic moment. The isotropic part a is the contact term. The axial part b is half of the dipolar principal value of largest size, so an axial tensor has a + 2b along its axis and a − b across it. At g = 2, 28.0 MHz splits a line by 1 mT. Vzz is the electric field gradient's principal value of largest size, and η is |Vxx − Vyy|/|Vzz|. In the methods other than HSE06, b and Vzz are from the principal values whose axes lie nearest to HSE06's. An atom's spin is the net spin, in electrons, of all the space that is nearer to it than to any other atom, so a vacancy's is shared among its neighbours. The parts by angular momentum are those within its PAW sphere, which misses much of a diffuse orbital and can take in some of a neighbour's. Places are in Å from the defect's middle. They and the axes are in the Cartesian frame of the primitive cell below. A small v is a vacancy.", "structure_in_HSE06": {"in_words": "One H lies between the sites, with 1 C at 1.10 Å. A 4-fold site of C is empty, 0.57 Å from the H.", "atoms_as_element_x_y_z_spin": ["H 0.14 -0.14 0.20 0.04", "C 0.81 -0.81 0.76 0.00", "C 0.80 1.07 -1.19 0.37", "C -1.08 -0.80 -1.19 0.37", "C -1.10 1.09 0.76 0.00", "C 1.65 0.12 1.60 0.00", "C -0.12 -1.65 1.60 0.00"]}, "spin_on_all_atoms_by_element": {"HSE06": {"C": 0.95, "H": 0.04}, "DD-PBE0": {"C": 0.95, "H": 0.04}, "r²SCAN": {"C": 0.96, "H": 0.04}, "PBEsol": {"C": 0.95, "H": 0.05}}, "isotopes": {"¹H": {"I": "1/2", "γ/2π_MHz/T": 42.577, "natural_abundance_percent": 99.9885, "tests_on_radicals": {"with s-like spin": {"all_electron_a_in_HSE06_MHz": 1440, "VASP's_error_percent": {"HSE06": 0, "r²SCAN": 1, "PBEsol": 0}}}}, "¹³C": {"I": "1/2", "γ/2π_MHz/T": 10.708, "natural_abundance_percent": 1.07, "tests_on_radicals": {"with s-like spin": {"all_electron_a_in_HSE06_MHz": 288, "VASP's_error_percent": {"HSE06": 1, "r²SCAN": 9, "PBEsol": 5}}, "with pure p spin": {"all_electron_a_in_HSE06_MHz": 83.2, "VASP's_error_percent": {"HSE06": 5, "r²SCAN": 40, "PBEsol": 19}}, "VASP's_error_in_b_in_HSE06_percent": 3}}}, "about_the_shells": "No symmetry was imposed on the runs. The approximate point group has those of the crystal's operations that keep the nearby atoms within 0.07 Å (0.2 Å in a flexible network, if its bonds match), and the main spins and their couplings within 15%, in HSE06 or on a mesh if one was run. Spins and tensors are averaged over it, since the supercell and its k-point often have less symmetry than the defect. Where they split like nuclei by more than that, the group found is too low. A shell is the nuclei of one element that lie about as far from the defect's middle and whose principal values match within about 5% of the largest, by symmetry or by chance. Its values are their mean, and its place, neighbours and axis are those of one of them. Only the defect's own atoms, those with the most spin and the most strongly coupled are given, and none that lies nearly as close to the defect's image in the next cell. The values are for one frozen structure, whose spin can be gathered on fewer atoms than ESR finds. A real centre that hops or tunnels between like distortions shows their average, and one on another of the host's sites may differ.", "approximate_point_group": "Cs", "shells": [{"nucleus": "¹H", "count": 1, "role": "the defect's own", "place_Å": "0.14 -0.14 0.20", "from_the_nearest_atom_with_the_most_spin_Å": 1.96, "neighbours": "1 C at 1.10 Å", "spin_on_each_atom": {"HSE06": 0.045, "DD-PBE0": 0.045, "r²SCAN": 0.042, "PBEsol": 0.048}, "spin_in_its_sphere_in_HSE06": {"p": 0.001}, "isotropic_a_MHz": {"HSE06": 0.73, "DD-PBE0": 0.35, "r²SCAN": 2.02, "PBEsol": -0.1}, "axial_b_MHz": {"HSE06": -7.24, "DD-PBE0": -7.17, "r²SCAN": -7.1, "PBEsol": -6.51}, "principal_values_in_HSE06_MHz": [-13.7, 10.8, 5.09], "axis_of_b_in_HSE06": "0.67 -0.67 -0.30"}, {"nucleus": "¹³C", "count": 2, "role": "the one with the most spin in HSE06", "place_Å": "-1.08 -0.80 -1.19", "neighbours": "3 C at 1.48 to 1.51 Å", "spin_on_each_atom": {"HSE06": 0.37, "DD-PBE0": 0.363, "r²SCAN": 0.366, "PBEsol": 0.332}, "spin_in_its_sphere_in_HSE06": {"s": 0.034, "p": 0.23}, "isotropic_a_MHz": {"HSE06": 195, "DD-PBE0": 184, "r²SCAN": 200, "PBEsol": 155}, "core's_part_of_a_in_HSE06_MHz": -46.3, "axial_b_MHz": {"HSE06": 41.5, "DD-PBE0": 40.7, "r²SCAN": 42.3, "PBEsol": 36.7}, "principal_values_in_HSE06_MHz": [278, 153, 153], "axis_of_b_in_HSE06": "0.60 0.59 0.54"}, {"nucleus": "¹³C", "count": 2, "place_Å": "-2.81 -2.53 -1.09", "from_the_nearest_atom_with_the_most_spin_Å": 2.45, "neighbours": "4 C at 1.54 to 1.56 Å", "spin_on_each_atom": {"HSE06": 0.025, "DD-PBE0": 0.025, "r²SCAN": 0.026, "PBEsol": 0.025}, "spin_in_its_sphere_in_HSE06": {"s": 0.004, "p": 0.015}, "isotropic_a_MHz": {"HSE06": 25.4, "DD-PBE0": 25.0, "r²SCAN": 27.6, "PBEsol": 23.9}, "core's_part_of_a_in_HSE06_MHz": -2.79, "axial_b_MHz": {"HSE06": 3.15, "DD-PBE0": 3.13, "r²SCAN": 3.31, "PBEsol": 2.98}, "principal_values_in_HSE06_MHz": [31.7, 22.3, 22.2], "axis_of_b_in_HSE06": "0.60 0.60 0.52"}, {"nucleus": "¹³C", "count": 4, "place_Å": "-1.02 -2.54 -2.89", "from_the_nearest_atom_with_the_most_spin_Å": 2.43, "neighbours": "4 C at 1.53 to 1.55 Å", "spin_on_each_atom": {"HSE06": 0.02, "DD-PBE0": 0.02, "r²SCAN": 0.021, "PBEsol": 0.021}, "spin_in_its_sphere_in_HSE06": {"s": 0.003, "p": 0.013}, "isotropic_a_MHz": {"HSE06": 20.2, "DD-PBE0": 20.1, "r²SCAN": 22.2, "PBEsol": 19.9}, "core's_part_of_a_in_HSE06_MHz": -2.43, "axial_b_MHz": {"HSE06": 2.61, "DD-PBE0": 2.62, "r²SCAN": 2.77, "PBEsol": 2.55}, "principal_values_in_HSE06_MHz": [25.4, 17.7, 17.5], "axis_of_b_in_HSE06": "0.55 0.60 0.58"}, {"nucleus": "¹³C", "count": 2, "place_Å": "-1.91 0.13 -1.99", "from_the_nearest_atom_with_the_most_spin_Å": 1.48, "neighbours": "4 C at 1.48 to 1.55 Å", "spin_on_each_atom": {"HSE06": -0.006, "DD-PBE0": -0.004, "r²SCAN": -0.007, "PBEsol": 0.0}, "spin_in_its_sphere_in_HSE06": {"s": -0.002, "p": -0.01}, "isotropic_a_MHz": {"HSE06": -15.3, "DD-PBE0": -14.0, "r²SCAN": -15.6, "PBEsol": -11.0}, "core's_part_of_a_in_HSE06_MHz": 1.86, "axial_b_MHz": {"HSE06": 0.79, "DD-PBE0": 0.82, "r²SCAN": 0.84, "PBEsol": 0.85}, "principal_values_in_HSE06_MHz": [-16.3, -15.8, -13.7], "axis_of_b_in_HSE06": "0.72 -0.26 0.64"}, {"nucleus": "¹³C", "count": 2, "place_Å": "-0.15 -1.64 -1.99", "from_the_nearest_atom_with_the_most_spin_Å": 1.48, "neighbours": "4 C at 1.48 to 1.55 Å", "spin_on_each_atom": {"HSE06": -0.005, "DD-PBE0": -0.003, "r²SCAN": -0.006, "PBEsol": 0.001}, "spin_in_its_sphere_in_HSE06": {"s": -0.002, "p": -0.009}, "isotropic_a_MHz": {"HSE06": -14.5, "DD-PBE0": -13.3, "r²SCAN": -14.7, "PBEsol": -10.1}, "core's_part_of_a_in_HSE06_MHz": 1.79, "axial_b_MHz": {"HSE06": 0.87, "DD-PBE0": 0.9, "r²SCAN": 0.94, "PBEsol": 0.93}, "principal_values_in_HSE06_MHz": [-15.6, -15.2, -12.8], "axis_of_b_in_HSE06": "-0.28 0.71 0.64"}, {"nucleus": "¹³C", "count": 2, "place_Å": "-1.90 -1.62 -0.22", "from_the_nearest_atom_with_the_most_spin_Å": 1.51, "neighbours": "4 C at 1.51 to 1.56 Å", "spin_on_each_atom": {"HSE06": 0.007, "DD-PBE0": 0.008, "r²SCAN": 0.005, "PBEsol": 0.011}, "spin_in_its_sphere_in_HSE06": {"s": -0.001, "p": -0.004}, "isotropic_a_MHz": {"HSE06": -8.01, "DD-PBE0": -7.24, "r²SCAN": -8.13, "PBEsol": -5.59}, "core's_part_of_a_in_HSE06_MHz": 0.79, "axial_b_MHz": {"HSE06": 1.82, "DD-PBE0": 1.83, "r²SCAN": 1.87, "PBEsol": 1.77}, "principal_values_in_HSE06_MHz": [-9.87, -9.8, -4.37], "axis_of_b_in_HSE06": "-0.57 -0.57 0.59"}, {"nucleus": "¹³C", "count": 1, "place_Å": "0.81 -0.81 0.76", "from_the_nearest_atom_with_the_most_spin_Å": 2.71, "neighbours": "1 H at 1.10 Å and 3 C at 1.51 to 1.52 Å", "spin_on_each_atom": {"HSE06": -0.001, "DD-PBE0": -0.001, "r²SCAN": -0.002, "PBEsol": 0.001}, "spin_in_its_sphere_in_HSE06": {"s": -0.001, "p": -0.002}, "isotropic_a_MHz": {"HSE06": -8.32, "DD-PBE0": -7.4, "r²SCAN": -7.8, "PBEsol": -5.31}, "core's_part_of_a_in_HSE06_MHz": 0.19, "axial_b_MHz": {"HSE06": -0.61, "DD-PBE0": -0.61, "r²SCAN": -0.61, "PBEsol": -0.59}, "principal_values_in_HSE06_MHz": [-9.55, -8.15, -7.26], "axis_of_b_in_HSE06": "0.61 -0.61 -0.49"}], "agreement_between_methods": {"about": "Each is against HSE06. The overlap is 1 − Σ|s − s′|/Σ(|s| + |s′|) over all atoms, and is 1 where their spins are the same. The counts and the mean are over the shells above that have a principal value of 5 MHz or more in HSE06, and the mean is of the changes' sizes, in the principal value whose axis lies nearest to that of HSE06's largest.", "DD-PBE0": {"overlap_of_the_atoms'_spins": 0.99, "shells_with_the_same_sign_of_a": "8 of 8", "same_strongest_shell": true, "mean_change_in_the_largest_principal_value_percent": 5}, "r²SCAN": {"overlap_of_the_atoms'_spins": 0.98, "shells_with_the_same_sign_of_a": "8 of 8", "same_strongest_shell": true, "mean_change_in_the_largest_principal_value_percent": 5}, "PBEsol": {"overlap_of_the_atoms'_spins": 0.93, "shells_with_the_same_sign_of_a": "7 of 8", "same_strongest_shell": true, "mean_change_in_the_largest_principal_value_percent": 18}}, "host_crystal": {"space_group": "Fd-3m", "primitive_cell_Å": ["0.0000 1.7799 -1.7799", "-1.7799 -1.7799 0.0000", "0.0000 1.7799 1.7799"], "supercell_matrix": [[-3, 0, 3], [-3, 0, -3], [-3, -6, -3]], "nearest_image_Å": 10.7}, "run_times": ["a rough start in PBEsol or PBEsol+U, an HSE06 relaxation, and the couplings in HSE06 and then in the three other methods, in VASP (216 atoms): 1,449 s on 16 vCPUs (Intel Xeon)."]}